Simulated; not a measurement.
{"material": "perovskite NdInO₃, stress-free", "wanted": "its permittivity, soft modes and gap, as a capacitor's dielectric", "series": ["perovskite NdMO₃, stress-free: M changes", "perovskite AInO₃, stress-free: A changes"], "method": "Plane-wave PAW DFT in VASP 6.6.1 (a patched build, r10), at 0 K and without spin, in a neutral periodic cell, Nd₄In₄O₁₂. It has a cutoff of 600 eV, mostly the GW potentials, a correction for Pulay stress, and 16 k-points, moved a quarter of a step off Γ. The 4f shell of Nd is held in the core. The learned potential PET-MAD searched for distortions from 34 shaken starts, and PBEsol relaxed its lowest minimum. Each functional relaxed the atoms and the lattice itself, and went on downhill wherever a vibration at Γ was unstable, alone or with a strain, whose stiffness was taken from the learned potential. So only distortions with this cell's period were tried. Force constants are by central differences: along all 57 directions in PBEsol, and along the soft and polar ones (10 in r²SCAN+rVV10 and 10 in the LDA) in the others, with PBEsol's between the rest. Optical permittivities and Born charges are by perturbation theory, which VASP doesn't have for meta-GGAs. So each permittivity that is labelled r²SCAN+rVV10 has that functional's structure and forces, but PBEsol's optical part and Born charges on that structure. For fields of 1 MV/cm, the atoms are relaxed at fixed strain under the field's forces on their zero-field Born charges, with the symmetry that the field leaves. Gaps are on a finer mesh through Γ. A hybrid's is for the r²SCAN+rVV10 structure, as PBEsol's gap there plus the hybrid's change from it on a coarse mesh. The dielectric-dependent hybrid is PBE0 with its share of exact exchange set to 1 over PBEsol's mean optical permittivity there.", "definitions": "Permittivities are relative and at fixed strain, for one domain with classical ions at 0 K, and have no part from moving walls, hopping defects or carriers. a, b and c are the conventional axes of the ideal perovskite structure, as this cell deforms them. Where it shears them, values along a, b and c are along the three perpendicular directions that lie nearest to them. A mean is a third of the trace. A numerical range is for every force constant being 0.1 eV/Å² stiffer or softer, and a permittivity is given as over a value where a direction that carries a dipole is too flat to resolve. The permittivity between two fields is the change in electric displacement over the change in field, each applied to the relaxed cell. An axis's soft mode is the lowest transverse vibration that gives at least a tenth of the ions' permittivity along it, or else the one that gives most. Where several give about a tenth, a slight change in the forces can change which that is. A negative frequency is an imaginary one. A polar distortion is one that allows a polarisation which the ions on their ideal sites wouldn't, and may be only a dopant's off-centring. Shifts are from the nearest ideal sites, less the anions' mean shift. Their polarisation has no part from the electrons, and includes that of the atoms that move around a dopant or vacancy, which isn't ferroelectricity. Space groups hold within 0.012 Å, and coordinations are Hoppe's effective ones. A cell's framework is the bonds of the cations on In's sites, up to 1.3 times each one's mean length. The cell counts as its phase while it keeps most of the ideal framework's bonds, gains few others, and keeps roughly its shape, so it may be tilted, distorted, or rebuilt around a dopant.", "known_errors": ["Against measurements, where the first method is judged by marks that were set beforehand. In these checks alone, a cell with any polar distortion counts as having a 1/ε of 0, since none of the measured crystals is ferroelectric.", "1/ε of zirconates, hafnates, scandates and like perovskites at room temperature, in r²SCAN+rVV10, PBEsol and the LDA: 22 values are off by a mean 10%, 13% and 11%, or with signs −2.5%, −8% and −2.3% (mark 20%). That passes.", "1/ε between undoped oxides or their axes, in r²SCAN+rVV10, PBEsol and the LDA: 20 changes are off by 23%, 24% and 26% of their mean size (mark 50%); the sign is right in 20, 20 and 20 of 20 (mark 80%). That passes. Scored again afterwards, with each polar cell's own permittivity: 20 changes are off by 24%, 26% and 26% of their mean size; the sign is right in 20, 19 and 20 of 20.", "The permittivity in a field has no check against measurements for such oxides.", "Undoped oxides' soft modes at room temperature, in r²SCAN+rVV10, PBEsol and the LDA: 11 values are off by a mean 17%, 27% and 15%, or with signs −14%, −27% and −9% (mark 15%). That misses.", "Undoped oxides' lattice constants at room temperature, in r²SCAN+rVV10, PBEsol and the LDA: 12 values are off by a mean 0.2%, 0.3% and 1.2%, or with signs −0.2%, −0.3% and −1.2% (mark 0.5%). That passes.", "Undoped oxides' optical permittivity, which for the first method is PBEsol's on its structure, in r²SCAN+rVV10, PBEsol and the LDA: 7 values are off by a mean 15%, 16% and 15%, or with signs 15%, 16% and 15% (mark 10%). That misses.", "Undoped oxides' gaps, mostly optical ones, in HSE06, the dielectric-dependent hybrid, r²SCAN+rVV10, PBEsol and the LDA: 18 values are off by a mean 8%, 6%, 29%, 42% and 40%, or with signs −2.6%, 3.0%, −29%, −42% and −40% (mark 10%); 11 changes are off by 38%, 20%, 38%, 48% and 43% of their mean size (mark 50%); the sign is right in 10, 11, 10, 9 and 10 of 11 (mark 80%). That passes.", "A ferroelectric cell's permittivity is that of one frozen domain. So a dopant or strain that makes it more polar can lower it here, and yet raise it at room temperature, by bringing the Curie point nearer. No such permittivity has a check against measurements.", "A finer k-mesh moved a soft mode's force constant by up to 0.1 eV/Å² in rutile, anatase and SrTiO₃, which is about 3% of a permittivity of 100, and 30% of one of 1,000. Equivalent axes can differ by as much. Four cases were repeated whole on finer meshes, which moved their gaps by under 1%.", "In the first 63 repeats in Quantum ESPRESSO, with other potentials, PBEsol's 1/ε differed by a median 3%. Soft crystals differed more: KTaO₃'s permittivity was about 330 here and 2,500 there, and BaO's 109 and 75.", "The learned potential slightly favours polar forms. Of the first 135 cells that were searched again from another seed, two ended lower, by 1 and 4 meV per formula unit. "], "static_permittivity_along_a_b_c": {"r²SCAN+rVV10": [19.6, 19.6, 23.6], "PBEsol": [20.4, 20.4, 26.2], "LDA": [19.3, 19.3, 23.9]}, "mean_static_permittivity": {"r²SCAN+rVV10": 20.9, "PBEsol": 22.3, "LDA": 20.9}, "principal_static_permittivities": {"r²SCAN+rVV10": [18.1, 21.0, 23.6], "PBEsol": [18.9, 21.9, 26.2], "LDA": [17.8, 20.8, 23.9]}, "optical_permittivity_along_a_b_c": {"PBEsol on the r²SCAN+rVV10 structure": [4.93, 4.93, 4.71], "PBEsol": [4.94, 4.94, 4.7], "LDA": [4.88, 4.88, 4.65]}, "along c (the most polarisable axis in PBEsol)": {"static_permittivity's_numerical_range": {"r²SCAN+rVV10": [22.8, 24.5], "PBEsol": [25.1, 27.4], "LDA": [23.1, 24.9]}, "permittivity_between_fields_of_±1_MV_per_cm": {"r²SCAN+rVV10": 23.5, "PBEsol": 26.2, "LDA": 23.8}, "polarisation_gained_in_each_field_uC_per_cm2": {"r²SCAN+rVV10": [2.0, 2.0], "PBEsol": [2.23, 2.23], "LDA": [2.02, 2.02]}, "energy_stored_in_each_field_J_per_cm3": {"r²SCAN+rVV10": [0.99, 0.99], "PBEsol": [1.11, 1.11], "LDA": [1.0, 1.0]}}, "soft_mode_along_a_b_c_per_cm": {"r²SCAN+rVV10": [148, 148, 112], "PBEsol": [143, 143, 106], "LDA": [149, 149, 111]}, "its_share_of_the_ions'_permittivity": {"r²SCAN+rVV10": [0.2, 0.2, 0.28], "PBEsol": [0.19, 0.19, 0.33], "LDA": [0.18, 0.18, 0.22]}, "the_cell's_lowest_and_highest_optical_vibration_per_cm": {"PBEsol": [56, 594]}, "gap_eV": {"r²SCAN+rVV10": 3.43, "PBEsol": 2.77, "LDA": 2.95, "HSE06": 4.33, "dielectric-dependent hybrid": 4.67}, "dielectric-dependent_hybrid's_share_of_exact_exchange": 0.206, "space_group": {"r²SCAN+rVV10": "Pnma", "PBEsol": "Pnma", "LDA": "Pnma"}, "a_b_c_A": {"r²SCAN+rVV10": [4.085, 4.085, 4.07], "PBEsol": [4.079, 4.079, 4.074], "LDA": [4.049, 4.049, 4.026]}, "angles_deg": {"r²SCAN+rVV10": [90.0, 90.0, 93.0], "PBEsol": [90.0, 90.0, 93.1], "LDA": [90.0, 90.0, 93.3]}, "volume_per_formula_unit_A3": {"r²SCAN+rVV10": 67.83, "PBEsol": 67.7, "LDA": 65.9}, "mean_polar_shift_of_In_along_a_b_c_A": {"r²SCAN+rVV10": [0.0, 0.0, 0.0], "PBEsol": [0.0, 0.0, 0.0], "LDA": [0.0, 0.0, 0.0]}, "mean_angle_at_the_anions_that_join_octahedra_deg": {"r²SCAN+rVV10": 141.4, "PBEsol": 140.6, "LDA": 140.9}, "what_explains_them_in_r²SCAN+rVV10": {"by_element": {"Nd": {"mean_bond_A": 2.443, "shortest_bond_A": 2.328, "coordination": 6.1, "largest_shift_A": 0.39, "mean_PBEsol_born_charge_along_a_b_c_e": [4.17, 4.17, 3.59]}, "In": {"mean_bond_A": 2.161, "shortest_bond_A": 2.148, "coordination": 6.0, "largest_shift_A": 0.0, "mean_PBEsol_born_charge_along_a_b_c_e": [3.36, 3.36, 3.34]}, "O": {"largest_shift_A": 0.75, "mean_PBEsol_born_charge_along_a_b_c_e": [-2.51, -2.51, -2.31]}}, "framework's_bonds": {"ideal": 24, "lost": 0, "new": 0}, "valence_edge": {"over_the_mean_potential_at_the_oxygen_cores_eV": 121.85, "elements'_shares": {"O": 0.83, "In": 0.16}}, "conduction_edge": {"over_the_mean_potential_at_the_oxygen_cores_eV": 125.28, "elements'_shares": {"In": 0.56, "O": 0.36, "Nd": 0.07}}}, "r²SCAN+rVV10_structure": {"cell_A": [[3.975, 3.975, 0.0], [4.192, -4.192, 0.0], [0.0, 0.0, -8.141]], "fractional_positions": {"Nd": "0.9806 0.9374 0.5000; 0.0194 0.0626 0.0000; 0.5194 0.4374 0.5000; 0.4806 0.5626 0.0000", "In": "0.0000 0.5000 0.7500; 0.0000 0.5000 0.2500; 0.5000 0.0000 0.7500; 0.5000 0.0000 0.2500", "O": "0.1230 0.5507 0.5000; 0.8770 0.4493 0.0000; 0.3086 0.3050 0.8136; 0.3770 0.0507 0.5000; 0.3086 0.3050 0.1864; 0.6230 0.9493 0.0000; 0.1914 0.8050 0.8136; 0.1914 0.8050 0.1864; 0.8086 0.1950 0.6864; 0.6914 0.6950 0.6864; 0.8086 0.1950 0.3136; 0.6914 0.6950 0.3136"}}, "run_times": ["a search with the learned potential PET-MAD, 3 runs (10 to 20 atoms): 32 to 191 s each on 16 vCPUs (AMD EPYC).", "PBEsol relaxation in VASP, 7 runs (10 to 20 atoms): 77 to 284 s each on 16 vCPUs (AMD EPYC).", "PBEsol forces on displaced atoms in VASP, 2 runs (20 atoms): 711 to 843 s each on 16 vCPUs (AMD EPYC).", "r²SCAN+rVV10 relaxation in VASP, 3 runs (10 to 20 atoms): 241 to 899 s each on 16 vCPUs (AMD EPYC, Intel Xeon).", "PBEsol permittivity and Born charges by perturbation theory in VASP, 2 runs (20 atoms): 1,032 to 1,091 s each on 16 vCPUs (AMD EPYC, Intel Xeon).", "r²SCAN+rVV10 forces on displaced atoms in VASP, 2 runs (20 atoms): 798 to 936 s each on 16 vCPUs (AMD EPYC).", "r²SCAN+rVV10 relaxation under constant forces in VASP (20 atoms): 642 s on 16 vCPUs (Intel Xeon).", "r²SCAN+rVV10 levels on a fine mesh in VASP (20 atoms): 293 s on 16 vCPUs (Intel Xeon).", "PBEsol relaxation under constant forces in VASP (20 atoms): 178 s on 16 vCPUs (AMD EPYC).", "PBEsol levels on a fine mesh in VASP, 4 runs (10 to 20 atoms): 102 to 184 s each on 16 vCPUs (AMD EPYC).", "LDA relaxation in VASP, 3 runs (10 to 20 atoms): 65 to 264 s each on 16 vCPUs (AMD EPYC, Intel Xeon).", "LDA forces on displaced atoms in VASP (20 atoms): 481 s on 16 vCPUs (AMD EPYC).", "LDA permittivity and Born charges by perturbation theory in VASP (20 atoms): 844 s on 16 vCPUs (AMD EPYC).", "LDA relaxation under constant forces in VASP (20 atoms): 176 s on 16 vCPUs (AMD EPYC).", "LDA levels on a fine mesh in VASP (20 atoms): 227 s on 16 vCPUs (AMD EPYC).", "HSE06 single point in VASP, 3 runs (10 to 20 atoms): 531 to 934 s each on 32 vCPUs (AMD EPYC, Intel Xeon).", "dielectric-dependent hybrid single point in VASP (20 atoms): 635 s on 32 vCPUs (Intel Xeon).", "a relaxation with the learned potential PET-MAD (20 atoms): 36 s on 8 vCPUs (AMD EPYC)."]}